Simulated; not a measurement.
{"formula": "Sr3Au2Sn3", "space_group": "Cmcm", "property": "Bader charges", "method": {"name": "r²SCAN, with Bader's analysis of the density", "program": "our DFT code", "known_error": "In our tests on over 100 crystals, our DFT code's and VASP's mean charges of an element differed by 0.01 e in the median, and by about 0.3 e at most, in perchlorates, where our DFT code's match a calculation with all the electrons."}, "notes": ["Sites are numbered by element in the order of the structure's list, and are given only where an element's atoms differ by 0.05 e or more.", "A Bader charge is not an oxidation state: in a salt it's usually smaller, and in an alloy it also counts how the atoms share the space.", "Our own script averages the atoms' charges, and gives any maximum of the density on a bond between two like atoms of a non-metal or metalloid to those atoms.", "Electrons between the atoms, as in an electride, count as an atom's unless the density has a maximum there.", "The values leave out spin–orbit coupling."], "values": {"mean_charges_e": {"Sr": 1.37, "Au": -1.21, "Sn": -0.56}, "charges_of_unlike_sites_e": {"Sn1": -1.09, "Sn2": -0.3}, "mean_basin_volumes_Å3": {"Sr": 20.5, "Au": 31.8, "Sn": 34.0}}, "structure": {"cell": {"a": 4.819, "b": 11.593, "c": 16.259}, "sites": [["Sr", "4c", 0, 0.1282, 0.25], ["Sr", "8f", 0, 0.4062, 0.1098], ["Au", "8f", 0, 0.3021, 0.6037], ["Sn", "4c", 0, 0.8318, 0.25], ["Sn", "8f", 0, 0.1201, 0.0354]], "relaxed_in": "r²SCAN", "starting_structure": "a calculated one from the Alexandria database"}, "ground_state": {"method": "r²SCAN", "program": "our DFT code", "energy_above_hull_meV_per_atom": 33, "magnetic_order": "none"}, "run_times": {"this_property": ["Our DFT code, r²SCAN single point with Bader charges (16 atoms, 240 k-points): 20 s on 16 vCPUs (AMD EPYC)."]}}